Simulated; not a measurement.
{"series": "the step X• + H₂ → X–H + H (X is the site's own atom), at the dangling bonds in a stack of SiO₂ on squeezed Si(001)", "what_changes": "the site", "about": "These values are gathered from the members' own records, and the series may have further members that aren't given here. A pair of members is compared in the methods that have both. The methods disagree on it if two put it in opposite orders, each by more than any stated margin, and it's otherwise too close to tell if one is within that margin. Signs are counted likewise. A percentage is null where the mean size is within the margin. Agreement between methods doesn't show that they're right.", "quantities": [{"quantity": "the barrier from the start, in eV", "methods_and_checks": ["Plane-wave PAW DFT, with waves that fade out about a cutoff of 510 eV and end at 561, the one k-point (¼, ¼, ¼) and 0.01 eV of Gaussian smearing. A learned potential proposed each route, and r²SCAN and HSE06 each relaxed its ends and its elastic band, unless a member's note says otherwise. The other hybrids are single points on HSE06's path, and the other functionals on r²SCAN's. Each member has its own lowest route, so the partner atoms can differ, as well as what the series changes. A route has a start and an end. Each is this route's own local minimum, with the reactants or the products side by side, and their lowest form can lie well under it. A site alone was relaxed once from the clean stack's structure, with no search for lower forms. Against 10 measured activation energies of H₂'s reaction with dangling bonds and of the H's loss, with zero-point terms, HSE06 was 0.35 eV off on average (16% of their size). That missed our marks, but beat predicting no change between like cases. The others' mean misses were: HISS 0.36 eV (17%), r²SCAN 0.39 eV (18%). At the Si and Ge of a channel, its barriers counted from H₂ in the gas were on average 0.33 eV too low (21%), and its energies to free an H atom 0.48 eV too high (18%). Some of the measured barriers count from H₂ dissolved in the oxide, which could move that first error by 0.1 eV (6%) either way. Those are all in Si, SiGe, SiC or SiO₂, and no other material's, passivant's or step's energy was checked. On SiO₂ on squeezed Si(001): The disorder of so small a cell leaves a built-in field of about 0.5 V/nm in the film, in HSE06, which shifts its levels with depth."], "members": [{"member": "a dangling bond on Si, backed by three O, at H113, 3.6 Å into the amorphous SiO₂ from interface 2, squeezed Si(001) under SiO₂", "note": "In HSE06 the program warned that an end may lie above its minimum, which would make the barrier from it too low.", "HSE06": 0.46, "HISS": 0.48, "LC-ωPBE": 0.52, "r²SCAN": 0.46, "r²SCAN+rVV10": 0.46, "RPBE": 0.55}, {"member": "a dangling bond on Si, backed by two Si and one O, at H111, 0.7 Å into the Si from interface 2, squeezed Si(001) under SiO₂", "note": "In HSE06 and r²SCAN the H that is given off ends bonded to Si12, and not as a free atom.", "HSE06": 0.43, "HISS": 0.58, "LC-ωPBE": 0.71, "r²SCAN": 0.38, "r²SCAN+rVV10": 0.39, "RPBE": 0.32}], "agreement": {"margin": 0.05, "all methods": {"on_each_member's_sign": {"agree": 2, "disagree": 0}, "on_each_pair's_order": {"agree": 0, "disagree": 1}}, "HISS against HSE06": {"on_each_member's_sign": {"agree": 2, "disagree": 0}, "on_each_pair's_order": {"agree": 0, "disagree": 0, "too_close_to_tell": 1}, "mean_difference": 0.085, "mean_absolute_difference_as_percent_of_the_mean_size": 19.1, "mean_absolute_difference_in_changes_between_members_as_percent_of_their_mean_size": null}, "LC-ωPBE against HSE06": {"on_each_member's_sign": {"agree": 2, "disagree": 0}, "on_each_pair's_order": {"agree": 0, "disagree": 0, "too_close_to_tell": 1}, "mean_difference": 0.17, "mean_absolute_difference_as_percent_of_the_mean_size": 38.2, "mean_absolute_difference_in_changes_between_members_as_percent_of_their_mean_size": null}, "r²SCAN against HSE06": {"on_each_member's_sign": {"agree": 2, "disagree": 0}, "on_each_pair's_order": {"agree": 0, "disagree": 0, "too_close_to_tell": 1}, "mean_difference": -0.025, "mean_absolute_difference_as_percent_of_the_mean_size": 5.6, "mean_absolute_difference_in_changes_between_members_as_percent_of_their_mean_size": null}, "r²SCAN+rVV10 against HSE06": {"on_each_member's_sign": {"agree": 2, "disagree": 0}, "on_each_pair's_order": {"agree": 0, "disagree": 0, "too_close_to_tell": 1}, "mean_difference": -0.02, "mean_absolute_difference_as_percent_of_the_mean_size": 4.5, "mean_absolute_difference_in_changes_between_members_as_percent_of_their_mean_size": null}, "RPBE against HSE06": {"on_each_member's_sign": {"agree": 2, "disagree": 0}, "on_each_pair's_order": {"agree": 0, "disagree": 0, "too_close_to_tell": 1}, "mean_difference": -0.01, "mean_absolute_difference_as_percent_of_the_mean_size": 22.5, "mean_absolute_difference_in_changes_between_members_as_percent_of_their_mean_size": null}}}, {"quantity": "the reverse barrier, in eV", "methods_and_checks": ["Plane-wave PAW DFT, with waves that fade out about a cutoff of 510 eV and end at 561, the one k-point (¼, ¼, ¼) and 0.01 eV of Gaussian smearing. A learned potential proposed each route, and r²SCAN and HSE06 each relaxed its ends and its elastic band, unless a member's note says otherwise. The other hybrids are single points on HSE06's path, and the other functionals on r²SCAN's. Each member has its own lowest route, so the partner atoms can differ, as well as what the series changes. A route has a start and an end. Each is this route's own local minimum, with the reactants or the products side by side, and their lowest form can lie well under it. A site alone was relaxed once from the clean stack's structure, with no search for lower forms. Against 10 measured activation energies of H₂'s reaction with dangling bonds and of the H's loss, with zero-point terms, HSE06 was 0.35 eV off on average (16% of their size). That missed our marks, but beat predicting no change between like cases. The others' mean misses were: HISS 0.36 eV (17%), r²SCAN 0.39 eV (18%). At the Si and Ge of a channel, its barriers counted from H₂ in the gas were on average 0.33 eV too low (21%), and its energies to free an H atom 0.48 eV too high (18%). Some of the measured barriers count from H₂ dissolved in the oxide, which could move that first error by 0.1 eV (6%) either way. Those are all in Si, SiGe, SiC or SiO₂, and no other material's, passivant's or step's energy was checked. On SiO₂ on squeezed Si(001): The disorder of so small a cell leaves a built-in field of about 0.5 V/nm in the film, in HSE06, which shifts its levels with depth."], "members": [{"member": "a dangling bond on Si, backed by three O, at H113, 3.6 Å into the amorphous SiO₂ from interface 2, squeezed Si(001) under SiO₂", "note": "In HSE06 the program warned that an end may lie above its minimum, which would make the barrier from it too low.", "HSE06": 0.17, "HISS": 0.26, "LC-ωPBE": 0.28, "r²SCAN": 0.07, "r²SCAN+rVV10": 0.08, "RPBE": 0.0}, {"member": "a dangling bond on Si, backed by two Si and one O, at H111, 0.7 Å into the Si from interface 2, squeezed Si(001) under SiO₂", "note": "In HSE06 and r²SCAN the H that is given off ends bonded to Si12, and not as a free atom.", "HSE06": 0.41, "HISS": 0.53, "LC-ωPBE": 0.63, "r²SCAN": 0.41, "r²SCAN+rVV10": 0.41, "RPBE": 0.34}], "agreement": {"margin": 0.05, "all methods": {"on_each_member's_sign": {"agree": 1, "disagree": 0, "too_close_to_tell": 1}, "on_each_pair's_order": {"agree": 1, "disagree": 0}}, "HISS against HSE06": {"on_each_member's_sign": {"agree": 2, "disagree": 0}, "on_each_pair's_order": {"agree": 1, "disagree": 0}, "mean_difference": 0.105, "mean_absolute_difference_as_percent_of_the_mean_size": 36.2, "mean_absolute_difference_in_changes_between_members_as_percent_of_their_mean_size": 12.5}, "LC-ωPBE against HSE06": {"on_each_member's_sign": {"agree": 2, "disagree": 0}, "on_each_pair's_order": {"agree": 1, "disagree": 0}, "mean_difference": 0.165, "mean_absolute_difference_as_percent_of_the_mean_size": 56.9, "mean_absolute_difference_in_changes_between_members_as_percent_of_their_mean_size": 45.8}, "r²SCAN against HSE06": {"on_each_member's_sign": {"agree": 2, "disagree": 0}, "on_each_pair's_order": {"agree": 1, "disagree": 0}, "mean_difference": -0.05, "mean_absolute_difference_as_percent_of_the_mean_size": 17.2, "mean_absolute_difference_in_changes_between_members_as_percent_of_their_mean_size": 41.7}, "r²SCAN+rVV10 against HSE06": {"on_each_member's_sign": {"agree": 2, "disagree": 0}, "on_each_pair's_order": {"agree": 1, "disagree": 0}, "mean_difference": -0.045, "mean_absolute_difference_as_percent_of_the_mean_size": 15.5, "mean_absolute_difference_in_changes_between_members_as_percent_of_their_mean_size": 37.5}, "RPBE against HSE06": {"on_each_member's_sign": {"agree": 1, "disagree": 0, "too_close_to_tell": 1}, "on_each_pair's_order": {"agree": 1, "disagree": 0}, "mean_difference": -0.12, "mean_absolute_difference_as_percent_of_the_mean_size": 41.4, "mean_absolute_difference_in_changes_between_members_as_percent_of_their_mean_size": 41.7}}}, {"quantity": "the reaction energy, in eV", "methods_and_checks": ["Plane-wave PAW DFT, with waves that fade out about a cutoff of 510 eV and end at 561, the one k-point (¼, ¼, ¼) and 0.01 eV of Gaussian smearing. A learned potential proposed each route, and r²SCAN and HSE06 each relaxed its ends and its elastic band, unless a member's note says otherwise. The other hybrids are single points on HSE06's path, and the other functionals on r²SCAN's. Each member has its own lowest route, so the partner atoms can differ, as well as what the series changes. A route has a start and an end. Each is this route's own local minimum, with the reactants or the products side by side, and their lowest form can lie well under it. A site alone was relaxed once from the clean stack's structure, with no search for lower forms. Against 10 measured activation energies of H₂'s reaction with dangling bonds and of the H's loss, with zero-point terms, HSE06 was 0.35 eV off on average (16% of their size). That missed our marks, but beat predicting no change between like cases. The others' mean misses were: HISS 0.36 eV (17%), r²SCAN 0.39 eV (18%). At the Si and Ge of a channel, its barriers counted from H₂ in the gas were on average 0.33 eV too low (21%), and its energies to free an H atom 0.48 eV too high (18%). Some of the measured barriers count from H₂ dissolved in the oxide, which could move that first error by 0.1 eV (6%) either way. Those are all in Si, SiGe, SiC or SiO₂, and no other material's, passivant's or step's energy was checked. On SiO₂ on squeezed Si(001): The disorder of so small a cell leaves a built-in field of about 0.5 V/nm in the film, in HSE06, which shifts its levels with depth."], "members": [{"member": "a dangling bond on Si, backed by three O, at H113, 3.6 Å into the amorphous SiO₂ from interface 2, squeezed Si(001) under SiO₂", "note": "In HSE06 the program warned that an end may lie above its minimum, which would make the barrier from it too low.", "HSE06": 0.3, "HISS": 0.22, "LC-ωPBE": 0.25, "r²SCAN": 0.38, "r²SCAN+rVV10": 0.38, "RPBE": 0.55}, {"member": "a dangling bond on Si, backed by two Si and one O, at H111, 0.7 Å into the Si from interface 2, squeezed Si(001) under SiO₂", "note": "In HSE06 and r²SCAN the H that is given off ends bonded to Si12, and not as a free atom.", "HSE06": 0.01, "HISS": 0.04, "LC-ωPBE": 0.08, "r²SCAN": -0.02, "r²SCAN+rVV10": -0.02, "RPBE": -0.03}], "agreement": {"margin": 0.05, "all methods": {"on_each_member's_sign": {"agree": 1, "disagree": 0, "too_close_to_tell": 1}, "on_each_pair's_order": {"agree": 1, "disagree": 0}}, "HISS against HSE06": {"on_each_member's_sign": {"agree": 1, "disagree": 0, "too_close_to_tell": 1}, "on_each_pair's_order": {"agree": 1, "disagree": 0}, "mean_difference": -0.025, "mean_absolute_difference_as_percent_of_the_mean_size": 35.5, "mean_absolute_difference_in_changes_between_members_as_percent_of_their_mean_size": 37.9}, "LC-ωPBE against HSE06": {"on_each_member's_sign": {"agree": 1, "disagree": 0, "too_close_to_tell": 1}, "on_each_pair's_order": {"agree": 1, "disagree": 0}, "mean_difference": 0.01, "mean_absolute_difference_as_percent_of_the_mean_size": 38.7, "mean_absolute_difference_in_changes_between_members_as_percent_of_their_mean_size": 41.4}, "r²SCAN against HSE06": {"on_each_member's_sign": {"agree": 1, "disagree": 0, "too_close_to_tell": 1}, "on_each_pair's_order": {"agree": 1, "disagree": 0}, "mean_difference": 0.025, "mean_absolute_difference_as_percent_of_the_mean_size": 35.5, "mean_absolute_difference_in_changes_between_members_as_percent_of_their_mean_size": 37.9}, "r²SCAN+rVV10 against HSE06": {"on_each_member's_sign": {"agree": 1, "disagree": 0, "too_close_to_tell": 1}, "on_each_pair's_order": {"agree": 1, "disagree": 0}, "mean_difference": 0.025, "mean_absolute_difference_as_percent_of_the_mean_size": 35.5, "mean_absolute_difference_in_changes_between_members_as_percent_of_their_mean_size": 37.9}, "RPBE against HSE06": {"on_each_member's_sign": {"agree": 1, "disagree": 0, "too_close_to_tell": 1}, "on_each_pair's_order": {"agree": 1, "disagree": 0}, "mean_difference": 0.105, "mean_absolute_difference_as_percent_of_the_mean_size": 93.5, "mean_absolute_difference_in_changes_between_members_as_percent_of_their_mean_size": 100.0}}}, {"quantity": "the top's height over the separated reactants, with the site neutral, any molecule in the gas and any carrier at the band edge of Si, in eV", "methods_and_checks": ["Plane-wave PAW DFT, with waves that fade out about a cutoff of 510 eV and end at 561, the one k-point (¼, ¼, ¼) and 0.01 eV of Gaussian smearing. A learned potential proposed each route, and r²SCAN and HSE06 each relaxed its ends and its elastic band, unless a member's note says otherwise. The other hybrids are single points on HSE06's path, and the other functionals on r²SCAN's. Each member has its own lowest route, so the partner atoms can differ, as well as what the series changes. A route has a start and an end. Each is this route's own local minimum, with the reactants or the products side by side, and their lowest form can lie well under it. A site alone was relaxed once from the clean stack's structure, with no search for lower forms. Against 10 measured activation energies of H₂'s reaction with dangling bonds and of the H's loss, with zero-point terms, HSE06 was 0.35 eV off on average (16% of their size). That missed our marks, but beat predicting no change between like cases. The others' mean misses were: HISS 0.36 eV (17%), r²SCAN 0.39 eV (18%). At the Si and Ge of a channel, its barriers counted from H₂ in the gas were on average 0.33 eV too low (21%), and its energies to free an H atom 0.48 eV too high (18%). Some of the measured barriers count from H₂ dissolved in the oxide, which could move that first error by 0.1 eV (6%) either way. Those are all in Si, SiGe, SiC or SiO₂, and no other material's, passivant's or step's energy was checked. On SiO₂ on squeezed Si(001): The disorder of so small a cell leaves a built-in field of about 0.5 V/nm in the film, in HSE06, which shifts its levels with depth."], "members": [{"member": "a dangling bond on Si, backed by three O, at H113, 3.6 Å into the amorphous SiO₂ from interface 2, squeezed Si(001) under SiO₂", "note": "In HSE06 the program warned that an end may lie above its minimum, which would make the barrier from it too low.", "HSE06": 0.48, "HISS": 0.49, "LC-ωPBE": 0.56, "r²SCAN": 0.44, "r²SCAN+rVV10": 0.36, "RPBE": 0.66}, {"member": "a dangling bond on Si, backed by two Si and one O, at H111, 0.7 Å into the Si from interface 2, squeezed Si(001) under SiO₂", "note": "In HSE06 and r²SCAN the H that is given off ends bonded to Si12, and not as a free atom.", "HSE06": 1.06, "HISS": 1.18, "LC-ωPBE": 1.32, "r²SCAN": 0.94, "r²SCAN+rVV10": 0.84, "RPBE": 1.2}], "agreement": {"margin": 0.05, "all methods": {"on_each_member's_sign": {"agree": 2, "disagree": 0}, "on_each_pair's_order": {"agree": 1, "disagree": 0}}, "HISS against HSE06": {"on_each_member's_sign": {"agree": 2, "disagree": 0}, "on_each_pair's_order": {"agree": 1, "disagree": 0}, "mean_difference": 0.065, "mean_absolute_difference_as_percent_of_the_mean_size": 8.4, "mean_absolute_difference_in_changes_between_members_as_percent_of_their_mean_size": 19.0}, "LC-ωPBE against HSE06": {"on_each_member's_sign": {"agree": 2, "disagree": 0}, "on_each_pair's_order": {"agree": 1, "disagree": 0}, "mean_difference": 0.17, "mean_absolute_difference_as_percent_of_the_mean_size": 22.1, "mean_absolute_difference_in_changes_between_members_as_percent_of_their_mean_size": 31.0}, "r²SCAN against HSE06": {"on_each_member's_sign": {"agree": 2, "disagree": 0}, "on_each_pair's_order": {"agree": 1, "disagree": 0}, "mean_difference": -0.08, "mean_absolute_difference_as_percent_of_the_mean_size": 10.4, "mean_absolute_difference_in_changes_between_members_as_percent_of_their_mean_size": 13.8}, "r²SCAN+rVV10 against HSE06": {"on_each_member's_sign": {"agree": 2, "disagree": 0}, "on_each_pair's_order": {"agree": 1, "disagree": 0}, "mean_difference": -0.17, "mean_absolute_difference_as_percent_of_the_mean_size": 22.1, "mean_absolute_difference_in_changes_between_members_as_percent_of_their_mean_size": 17.2}, "RPBE against HSE06": {"on_each_member's_sign": {"agree": 2, "disagree": 0}, "on_each_pair's_order": {"agree": 1, "disagree": 0}, "mean_difference": 0.16, "mean_absolute_difference_as_percent_of_the_mean_size": 20.8, "mean_absolute_difference_in_changes_between_members_as_percent_of_their_mean_size": 6.9}}}, {"quantity": "the reaction energy between the separated reactants and products, in eV", "methods_and_checks": ["Plane-wave PAW DFT, with waves that fade out about a cutoff of 510 eV and end at 561, the one k-point (¼, ¼, ¼) and 0.01 eV of Gaussian smearing. A learned potential proposed each route, and r²SCAN and HSE06 each relaxed its ends and its elastic band, unless a member's note says otherwise. The other hybrids are single points on HSE06's path, and the other functionals on r²SCAN's. Each member has its own lowest route, so the partner atoms can differ, as well as what the series changes. A route has a start and an end. Each is this route's own local minimum, with the reactants or the products side by side, and their lowest form can lie well under it. A site alone was relaxed once from the clean stack's structure, with no search for lower forms. Against 10 measured activation energies of H₂'s reaction with dangling bonds and of the H's loss, with zero-point terms, HSE06 was 0.35 eV off on average (16% of their size). That missed our marks, but beat predicting no change between like cases. The others' mean misses were: HISS 0.36 eV (17%), r²SCAN 0.39 eV (18%). At the Si and Ge of a channel, its barriers counted from H₂ in the gas were on average 0.33 eV too low (21%), and its energies to free an H atom 0.48 eV too high (18%). Some of the measured barriers count from H₂ dissolved in the oxide, which could move that first error by 0.1 eV (6%) either way. Those are all in Si, SiGe, SiC or SiO₂, and no other material's, passivant's or step's energy was checked. On SiO₂ on squeezed Si(001): The disorder of so small a cell leaves a built-in field of about 0.5 V/nm in the film, in HSE06, which shifts its levels with depth."], "members": [{"member": "a dangling bond on Si, backed by three O, at H113, 3.6 Å into the amorphous SiO₂ from interface 2, squeezed Si(001) under SiO₂", "note": "In HSE06 the program warned that an end may lie above its minimum, which would make the barrier from it too low.", "HSE06": 0.29, "HISS": 0.22, "LC-ωPBE": 0.26, "r²SCAN": 0.43, "r²SCAN+rVV10": 0.41, "RPBE": 0.52}, {"member": "a dangling bond on Si, backed by two Si and one O, at H111, 0.7 Å into the Si from interface 2, squeezed Si(001) under SiO₂", "note": "In HSE06 and r²SCAN the H that is given off ends bonded to Si12, and not as a free atom.", "HSE06": 1.24, "HISS": 1.17, "LC-ωPBE": 1.13, "r²SCAN": 1.34, "r²SCAN+rVV10": 1.3, "RPBE": 1.48}], "agreement": {"margin": 0.05, "all methods": {"on_each_member's_sign": {"agree": 2, "disagree": 0}, "on_each_pair's_order": {"agree": 1, "disagree": 0}}, "HISS against HSE06": {"on_each_member's_sign": {"agree": 2, "disagree": 0}, "on_each_pair's_order": {"agree": 1, "disagree": 0}, "mean_difference": -0.07, "mean_absolute_difference_as_percent_of_the_mean_size": 9.2, "mean_absolute_difference_in_changes_between_members_as_percent_of_their_mean_size": 0.0}, "LC-ωPBE against HSE06": {"on_each_member's_sign": {"agree": 2, "disagree": 0}, "on_each_pair's_order": {"agree": 1, "disagree": 0}, "mean_difference": -0.07, "mean_absolute_difference_as_percent_of_the_mean_size": 9.2, "mean_absolute_difference_in_changes_between_members_as_percent_of_their_mean_size": 8.4}, "r²SCAN against HSE06": {"on_each_member's_sign": {"agree": 2, "disagree": 0}, "on_each_pair's_order": {"agree": 1, "disagree": 0}, "mean_difference": 0.12, "mean_absolute_difference_as_percent_of_the_mean_size": 15.7, "mean_absolute_difference_in_changes_between_members_as_percent_of_their_mean_size": 4.2}, "r²SCAN+rVV10 against HSE06": {"on_each_member's_sign": {"agree": 2, "disagree": 0}, "on_each_pair's_order": {"agree": 1, "disagree": 0}, "mean_difference": 0.09, "mean_absolute_difference_as_percent_of_the_mean_size": 11.8, "mean_absolute_difference_in_changes_between_members_as_percent_of_their_mean_size": 6.3}, "RPBE against HSE06": {"on_each_member's_sign": {"agree": 2, "disagree": 0}, "on_each_pair's_order": {"agree": 1, "disagree": 0}, "mean_difference": 0.235, "mean_absolute_difference_as_percent_of_the_mean_size": 30.7, "mean_absolute_difference_in_changes_between_members_as_percent_of_their_mean_size": 1.1}}}]}